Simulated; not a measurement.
{"formula": "Sr3Ga8Ti3O20", "space_group": "P-1", "property": "surface energy and band edges", "of": {"face": "(0 1 1)", "terminations": ["0.5 Sr (out of SrTi3), with half a plane of O at 1.25 Å and O at 1.41 Å beneath it as cut", "half a plane of O, with O at 0.15 Å, Sr0.5Ti3 (out of SrTi3) at 1.14 Å and O at 2.13 Å beneath it as cut"]}, "method": {"name": "r²SCAN+U (U = 1.4 eV on Ti) on a slab", "program": "dft"}, "notes": ["The cut isn't flat, but goes round some atoms.", "The slab's two sides differ, so its energy and stress are their means, and any pair of numbers is in the order of the terminations.", "The slab is bare and stoichiometric. A learned potential (PET-OMat) chose its cut and starting positions, from which r²SCAN+U relaxed it, with its middle held.", "The remaining notes are on the crystal's structure and ground state.", "The crystal's structure is within 0.1 Å of space group C2/m.", "r²SCAN+U can choose the wrong magnetic order, or give one to a crystal that really has none.", "A U can give moments to a compound with one d electron that really has none, as it does the metal SrVO₃, and VO₂, whose ions really pair.", "With a U, an order of the d orbitals can distort a crystal far more than it really does."], "caution": "Some of these results are doubtful; see the notes after them.", "values": {"mean_surface_energy_J_per_m2": null, "ionisation_energy_eV": null, "electron_affinity_eV": null}, "structure": {"cell": {"a": 5.132, "b": 9.773, "c": 9.831, "alpha": 73.65, "beta": 75.32, "gamma": 75.4}, "sites": [["Sr", "1a", 0, 0, 0], ["Sr", "2i", 0.2877, 0.7211, 0.7243], ["Ga", "2i", 0.1679, 0.5766, 0.1409], ["Ga", "2i", 0.1693, 0.1404, 0.5759], ["Ga", "2i", 0.3437, 0.0118, 0.2788], ["Ga", "2i", 0.3481, 0.2786, 0.0101], ["Ti", "1g", 0, 0.5, 0.5], ["Ti", "2i", 0.4932, 0.3651, 0.6353], ["O", "2i", 0.01, 0.7164, 0.997], ["O", "2i", 0.0144, 0.9956, 0.7155], ["O", "2i", 0.0954, 0.6943, 0.4563], ["O", "2i", 0.0985, 0.4612, 0.6951], ["O", "2i", 0.3543, 0.1245, 0.3956], ["O", "2i", 0.3554, 0.3958, 0.1235], ["O", "2i", 0.3893, 0.4371, 0.4297], ["O", "2i", 0.4211, 0.67, 0.1654], ["O", "2i", 0.4307, 0.1658, 0.6644], ["O", "2i", 0.4969, 0.9062, 0.9045]], "relaxed_in": "r²SCAN+U (U = 1.4 eV on Ti)", "starting_structure": "a calculated one from the Materials Project", "slab": {"atoms": 136, "thickness_A": 14.9, "surface_cell": {"a": 10.26, "b": 12.83, "gamma": 113.7}}}, "ground_state": {"method": "r²SCAN+U", "program": "dft", "energy_above_hull_meV_per_atom": 48, "magnetic_order": "antiferromagnetic", "kind_of_order_is_decided_in_this_method": false}, "notes_on_the_results": {"notes": ["Those differ slightly, which adds to the error of any difference between the runs, and can by itself fail a check.", "More than 3.5 Å below the face, neighbouring atoms move 0.5 Å against each other as the slab relaxes, so it may no longer be a piece of this crystal. So its figures are unreliable, and none is given as a value.", "The cut breaks 10.0 Sr–O (2.49 to 3.13 Å), 3.3 Ga–O (1.84 to 1.85 Å) and 3.3 Ti–O (1.98 to 2.03 Å) bonds per nm², for the two new faces together.", "In the slab, the orbitals that have a U started from the crystal's own filling. The free atoms were slightly shaken. Some or all of the outer Ti ions ended in another filling than the crystal's. The outer ions' other fillings weren't searched, and one may lie lower.", "The remaining notes are on the crystal's structure and ground state.", "The crystal's relaxation began in space group C2/m with 34 atoms in the primitive cell, and didn't keep that symmetry.", "Against the structure on which the magnetic orders were first compared, the lowest one's relaxation strains the crystal by up to 1.2% and shifts atoms by up to 0.11 Å."], "on_the_method": {"known_error": "None applies, since it gives no value."}}, "run_times": {"this_property": ["The learned potential PET-OMat, first guess at the structure, which DFT may not use (68 atoms): 18 s on 4 vCPUs (AMD EPYC).", "The learned potential PET-OMat, screening and relaxations of candidate slabs, 6 runs: from 9 s (at most 96 atoms) to 10 min (at most 200 atoms, 6 faces) on 16 vCPUs (AMD EPYC), summing to 22 min.", "r²SCAN+U single point, 2 runs (204 atoms, 9 k-points, spin-polarised, cell with vacuum): 2.0 to 2.3 h each on 32 vCPUs (Intel Xeon).", "r²SCAN+U single point, 18 runs (spin-polarised): from 65 s (68 atoms, 36 k-points) to 79 min (204 atoms, 9 k-points, cell with vacuum) on 16 vCPUs, summing to 6.5 h.", "r²SCAN+U single point, 8 runs (spin-polarised, cell with vacuum): from 26 min (136 atoms, 36 k-points) to 2.4 h (204 atoms, 36 k-points) on 32 vCPUs, summing to 10 h.", "r²SCAN+U relaxation in a fixed cell, 9 runs (spin-polarised): from 9.5 min (68 atoms, 36 k-points, 16 steps) to 88 min (136 atoms, 9 k-points, cell with vacuum, 11 steps) on 16 vCPUs, summing to 6.0 h.", "r²SCAN+U relaxation in a fixed cell, 4 runs (spin-polarised, cell with vacuum): from 12 min (136 atoms, 16 k-points, 2 steps) to 62 min (204 atoms, 9 k-points, 10 steps) on 32 vCPUs, summing to 2.5 h.", "r²SCAN+U single point with band energies, 4 runs (spin-polarised): from 39 s (68 atoms, 12 k-points, bands at 1 k-point) to 46 min (204 atoms, 9 k-points, bands at 14 k-points, cell with vacuum) on 16 vCPUs, summing to 81 min.", "r²SCAN+U single point, with its SCF unconverged, 3 runs (204 atoms, 9 k-points, spin-polarised, cell with vacuum): 2.2 to 5.0 h each on 32 vCPUs (Intel Xeon), summing to 9.5 h.", "r²SCAN+U single point, out of memory, 2 runs (204 atoms, 9 k-points, spin-polarised, cell with vacuum): 43 s each on 32 vCPUs (Intel Xeon).", "r²SCAN+U single point, unfinished (204 atoms, 30 k-points, spin-polarised, cell with vacuum): 2.1 h on 32 vCPUs (Intel Xeon).", "HSE06 single point with band energies (68 atoms, 8 k-points, bands at 3 k-points, spin-polarised): 2.9 min on 32 vCPUs (AMD EPYC).", "Together these used 1153 vCPU-hours.", "These runs were for 9 cuts of its faces together."]}}